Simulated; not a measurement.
{"formula": "V(OH)F", "space_group": "P2_12_12_1", "property": "effective masses", "method": {"name": "r²SCAN+U without spin–orbit coupling or phonons, as the bare bands' conductivity masses, averaged over each edge's carriers at 300 K", "program": "The DFT code and BoltzTraP2 26.3.1"}, "notes": ["A carrier's mass is the harmonic mean over directions.", "The distance to the next band is the least at one k-point, among the states within 0.1 eV of the edge.", "The masses are averaged over magnetic domains.", "The moments are held in their order, which a real crystal may have lost at 300 K. Another order, even of nearly the same energy, can halve or double a heavy mass.", "Values are capped at 50 mₑ. A heavier mass is only rough, and the interpolation's noise can make it far too light.", "These masses can depend strongly on the U, and with the same U two codes differed by a quarter in one of our tests. Real carriers in such a crystal may hop as small polarons, which are left out.", "The remaining notes are on the crystal's structure and ground state.", "In our tests on oxides, the gap in r²SCAN with a U missed measured ones by 0.5 eV on average, and was about as often too wide as too narrow.", "r²SCAN+U can choose the wrong magnetic order, or give one to a crystal that really has none."], "caution": "Some of these results are doubtful; see the notes after them.", "structure": {"cell": {"a": 4.691, "b": 5.214, "c": 6.239}, "sites": [["V", "4a", 0.2455, 0.0049, 0.1252], ["O", "4a", 0.016, 0.3557, 0.1236], ["H", "4a", 0.1788, 0.4706, 0.1219], ["F", "4a", 0.0012, 0.3375, 0.6255]], "relaxed_in": "r²SCAN+U (U = 1 eV on V)", "starting_structure": "a calculated one from the Open Quantum Materials Database"}, "values": {"electron_mass_mₑ": 0.52, "electron_density_of_states_mass_mₑ": 0.51, "effective_density_of_conduction_states_at_300_K_per_cm3": 9.3e+18, "distance_to_the_next_conduction_band_of_its_spin_eV": 1.04, "hole_mass_mₑ": 44, "hole_masses_by_direction_mₑ": {"along c": 21, "along b": "over 50", "along a": "over 50"}, "hole_density_of_states_mass_mₑ": 39, "effective_density_of_valence_states_at_300_K_per_cm3": 6.1e+21, "distance_to_the_next_valence_band_of_its_spin_eV": 0.0}, "ground_state": {"method": "r²SCAN+U", "program": "dft", "energy_above_hull_meV_per_atom": 32, "magnetic_order": "antiferromagnetic"}, "notes_on_the_results": {"notes": ["Holes: 20.6 mₑ along c, 84 along b and 120 along a, with a harmonic mean of 43.7. Their density-of-states mass, with all bands and valleys, is 39.0 mₑ. Two bands of one spin meet at the edge, to within 5 meV.", "The magnetic cell is twice as large as the crystal's primitive cell. That folds the bands, so the next band can be the same one, brought from another wavevector."], "on_the_method": {"known_error": "We have no test on magnets or on bands as narrow as its holes', whose masses depend strongly on the functional and the U, and whose real carriers often hop as small polarons."}}, "run_times": {"this_property": ["r²SCAN+U single point with band energies, 6 runs (32 atoms, 120 k-points, spin-polarised): from 29 s (bands at 1 k-point) to 4.1 min (bands at 320 k-points) on 16 vCPUs (Intel Xeon), summing to 12 min.", "BoltzTraP2, band interpolation and Boltzmann transport (32 atoms, 26 bands, 353 irreducible k-points): 8 s on 4 vCPUs (Intel Xeon).", "Together these used 3.3 vCPU-hours."]}}